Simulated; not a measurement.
{"formula": "AcPdTaO6", "space_group": "P-31c", "property": "orbital make-up of the electronic states", "method": {"name": "r²SCAN, with Löwdin's projections of the states", "program": "our DFT code", "known_error": "In our tests on 61 crystals, our DFT code and VASP agreed within 0.05 eV on a centre and 1 point on a share nine times in ten, but another choice of orbitals often changes a share by 10 to 60% of itself, and typically moves a centre by 0.1 eV, or by 0.3 for an early metal's d and 0.7 for a metal's p."}, "notes": ["Our DFT code projects the states on free atoms' orbitals, made orthogonal by Löwdin's method, and our own script averages over energy, so counts and shares are approximate.", "A shell's centre is the mean energy of the middle 80% of its filled states, over all its element's atoms, and its marks are the means around their 10% and 90% points. Its count includes its share of the bonds, so a formally empty shell has one too.", "What a shell has below the lowest energy that is counted, as in the 2s bands of N, O and F, is left out, so its count can be short.", "Energies are from the valence-band top, and states are counted down to −12 eV. A shell may have gaps between its marks, so its centre is a mean and needn't be a level. Weight in a distant band can pull a mark far out, and the centre too.", "The shares of the highest filled and the lowest empty state are means over any states that are degenerate with them. Those within 0.3 eV can differ, since a flatter band nearby can outweigh that state.", "The rest of the states lies in shells that aren't named, such as most elements' outer s, or in no orbital, as between the atoms. Most metals' empty p shells aren't projected on, so their neighbours' counts and shares take in part of that weight.", "The d shell of Ac is wide enough to take in part of the neighbours' states, so its weight in the filled states can be too high.", "The f shell of Ac is empty in the free atom, so its count is mixed in from other states, and its weight in the filled states depends much on the projection.", "These states are calculated without spin–orbit coupling, which would split Ta 5d.", "The remaining notes are on the crystal's structure and ground state.", "In our tests on compounds of Rh, Ir, Pd, Pt or Au with oxygen or a halogen, the gap in r²SCAN was typically 30 to 50% narrower than HSE06's, which may itself be too wide."], "values": {"filled_shells": {"Pd 4d": {"electrons_per_atom": 7.9, "centre_eV": -3.45, "lower_mark_eV": -5.4, "upper_mark_eV": -0.3}, "Ac 6d": {"electrons_per_atom": 0.9, "centre_eV": -3.04, "lower_mark_eV": -5.2, "upper_mark_eV": -0.9}, "Ac 5f": {"electrons_per_atom": 0.4, "centre_eV": -2.35, "lower_mark_eV": -4.7, "upper_mark_eV": -0.4}, "Ta 5d": {"electrons_per_atom": 2.3, "centre_eV": -3.85, "lower_mark_eV": -5.3, "upper_mark_eV": -1.5}, "O 2p": {"electrons_per_atom": 4.8, "centre_eV": -2.51, "lower_mark_eV": -5.0, "upper_mark_eV": -0.6}}, "shares_within_0.3_eV_of_the_valence_band_top_percent": {"O 2p": 63, "Pd 4d": 32, "Ac 5f": 1, "Ta 5d": 1, "Ac 6d": 1, "the rest": 2}, "shares_within_0.3_eV_of_the_conduction_band_bottom_percent": {"O 2p": 42, "Pd 4d": 41, "Ac 6d": 4, "Ta 5d": 4, "Ac 5f": 1, "the rest": 7}, "shares_of_the_highest_filled_state_percent": {"O 2p": 67, "Pd 4d": 29, "Ac 5f": 1, "Ac 6d": 1, "the rest": 2}, "shares_of_the_lowest_empty_state_percent": {"Pd 4d": 42, "O 2p": 39, "Ac 6d": 6, "Ta 5d": 5, "Ac 5f": 1, "the rest": 8}}, "structure": {"cell": {"a": 5.264, "c": 10.802}, "sites": [["Pd", "2c", "1/3", "2/3", 0.25], ["Ac", "2b", 0, 0, 0], ["Ta", "2d", "2/3", "1/3", 0.25], ["O", "12i", 0.0022, 0.3752, 0.6468]], "relaxed_in": "r²SCAN", "starting_structure": "a calculated one from the Alexandria database"}, "ground_state": {"method": "r²SCAN", "program": "our DFT code", "energy_above_hull_meV_per_atom": 25, "magnetic_order": "none"}, "run_times": {"this_property": ["Our DFT code, r²SCAN single point with density of states (18 atoms, 108 k-points, 720-point k-mesh for the density of states): 37 s on 16 vCPUs (Intel Xeon)."]}}